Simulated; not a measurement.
{"material": "CrB₂ on AlGaN₂(000-1)", "family": "contacts to nitride semiconductors", "design": {"semiconductor": "AlGaN2", "face": "(000-1)", "contact": "CrB2"}, "method": "Our DFT code. The contact is strained by up to 7% to fit the semiconductor's face, in up to eight orientations. For each, the learned potential PET-MAD searches where the two crystals end and how their outer atoms lie. Cells are ranked by its interface energy plus its energy for straining 1 nm of the contact. The lowest four, of those within 0.4 J/m² of the lowest, are relaxed in r²SCAN with PAW at 480 eV. Each alternates semiconductor and contact, with no vacuum and two interfaces, which are searched separately. Unless the face is polar, its barrier is the mean of the two. The electrostatic potential in the semiconductor's middle places the bulk's HSE06 band edges against r²SCAN's Fermi level, and the result is the mean over the cells. A cell's k-mesh is shifted to leave out the zone's centre and its other high-symmetry points, so that r²SCAN's narrow gap holds the Fermi level back less. VASP supplied the edges' small steps from the k-mesh to the true extrema, and the valence edge's rise by spin–orbit coupling.", "check_against_measurements": {"summary": "This method failed its comparison with measurements on such contacts. Against published electron barriers of 13 contacts on GaN and AlN, it was 1.16 eV off (root mean square), though studies of n-type and p-type layers differ by more than that among themselves. Within one study, the difference between two contacts was 1.00 eV off, which is worse than the 0.42 eV of predicting none. AlGaN₂, BN, most compounds and interface energies are unchecked. That comparison came before the search was made to favour stoichiometric faces, and a rerun of most of its cases was still worse than predicting none. The calculated gaps of GaN and AlN are 3.15 and 5.61 eV, against a measured 3.43 (Liu et al., MRS Proceedings) and 6.02 (Physical Review B 82, 075208, 2010). So these values are this method's, and aren't known to be a real contact's.", "properties": {}}, "no_result": "1 of its 1 cells gave no result, as their electrons didn't reach self-consistency, their distances or energies were impossible, or their runs were lost.", "run_times": ["structure search with the learned potential PET-MAD, 7 runs (89 to 255 atoms): 412 to 1,766 s each on 16 vCPUs (AMD EPYC, Intel Xeon)."]}